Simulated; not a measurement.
{"fragment": "CH3N", "formula": "CH3N", "face": "Al₃Ta(110)", "about": "Part of a network of reactions for the thermal atomic layer deposition of Al3Ta on itself. The slab was cut from the crystal at rev-vdW-DF2's lattice (a = 3.846, c = 8.550 Å), and is 8.1 Å thick, with its lowest 57% of atoms held and Al outermost. In rev-vdW-DF2 it had the lowest surface energy of 23 endings of 9 low-index faces that aren't polar, each in its smallest cell, at chemical potentials midway between those of the film's equilibria with its two neighbouring solids. In rev-vdW-DF2's tests of this slab with Cl, CO and an adatom, a finer k-mesh than the energies' moved an energy of adsorption by up to 0.01 eV (0.7%), a wider cell (where the site was the same) by 0.01 eV (0.6%), and more held layers by 0.04 eV (2.3%), where the percentages are of those energies' mean size.", "method": "Plane-wave PAW DFT. rev-vdW-DF2 made the structures and vibrations, from starts that learned potentials proposed, and r²SCAN+rVV10, optB88-vdW and RPBE are single points on those structures. optB88-vdW is close kin to rev-vdW-DF2, so their agreement shows little, and RPBE has no dispersion, so it binds large fragments too weakly. A star marks what is adsorbed. Each fragment is alone in its cell on a clean face, where a film that grows is crowded and rough. Energies are electronic, with no zero-point energy unless they say so. The slab is Al66Ta18, with its lowest 48 atoms held, in a cell of 1.40 nm² by 25 Å, with a dipole correction. Its k-mesh is 2×2 shifted for structures and 3×3 for energies, which are extrapolated from a Gaussian smearing of 0.2 eV. Each energy had a search for lower electronic states. rev-vdW-DF2's also tested for a magnet, and the other methods have spin only where it found one. Free molecules and solids were relaxed in rev-vdW-DF2 too, in cells and meshes of their own, and each method has one cutoff for them and the slab. Atoms count as bonded within 1.22 times the sum of their covalent radii plus 0.1 Å, and hollows of different stacking aren't told apart. Wavenumbers are with the slab held still, so by the reduced mass the stretch of a bond to one of its atoms is too low, by up to about half where that atom is much the lighter.", "search": "The learned potential PET-MAD relaxed 40 starts, which were made by docking it at random sites. It then tried 16 changes to the lowest. Another learned potential relaxed 96 more starts. DFT relaxed 3 of the proposed structures.", "known_errors": ["Against 9 binding energies of H, O and small molecules on Ru, Rh and Ir, derived from measurements, the mean absolute error was 0.33 eV (29% of the mean size) in rev-vdW-DF2, 0.49 (43%) in r²SCAN+rVV10, 0.33 (29%) in optB88-vdW and 0.29 (25%) in RPBE. In rev-vdW-DF2, all of them were too strong. RPBE's error is mostly that of NH₃ and two alkanes, which it binds too weakly or not at all. In rev-vdW-DF2, 7 differences between them of over 0.2 eV (0.61 on average) were 25% off, and 100% had the right sign. So rev-vdW-DF2 missed our pass mark (0.2 eV and 25%, with differences under 50% off and 85% right in sign). Trends between faces are barely tested. No measured case had a halogen, a precursor or a large ligand, or was on Mo or a compound.", "A random 75 early fragments were searched again, about three times as hard and from another seed. In rev-vdW-DF2 that found a state over 0.1 eV lower (3% of a mean formation energy) in 6 of them, by at most 0.8 eV. The larger ones among them had had about 50 to 65 starts on PET-MAD, where later ones have 112."], "first_starts_that_became_something_else_on_PET-MAD": {"CH2N* + H*": 1}, "formation_energy_eV": {"reaction": "CH4(g) + NH3(g) → CH3N* + 2 H2(g)", "rev-vdW-DF2": -0.02, "r²SCAN+rVV10": 0.13, "optB88-vdW": -0.15, "RPBE": 0.79, "range": "0.94 eV, 345% of their mean size (0.28 eV without RPBE)", "signs": "differ"}, "in_rev-vdW-DF2": {"bonded": "N to 2 Al and 1 Ta", "bonds_to_the_slab_Å": {"N5–Al(s)": [1.87, 1.87], "N5–Ta(s)": [2.35]}, "own_bonds_Å": {"C1–H2": 1.1, "C1–H3": 1.1, "C1–H4": 1.1, "C1–N5": 1.47}, "bader_charge_e": -1.53, "bader_charges_e": {"C1": 0.33, "H2": -0.01, "H3": -0.01, "H4": -0.01, "N5": -1.83}, "work_function_eV": {"clean": 4.01, "with_it": 3.87}, "d_band_centre_of_the_bonded_atoms_when_clean_eV": 0.47, "largest_move_of_a_slab_atom_Å": 0.15, "wavenumbers_cm-1": "152 157 238 300 387 561 1042 1092 1109 1391 1429 1432 2872 2929 2942", "poses_and_their_eV_above_it_on_the_structures_mesh": [["N to 2 Al and 1 Ta", 0.0], ["N to 3 Al", 0.46]], "structure_Å": "C1 0.00 0.00 2.10; H2 0.00 -0.77 2.89; H3 -0.89 0.64 2.25; H4 0.89 0.64 2.25; N5 0.00 -0.61 0.76; Ta(s) 0.00 0.70 -1.19; Al(s) 1.50 -1.46 0.03; Al(s) -1.49 -1.47 0.03"}, "run_times": ["a search for a fragment's poses with the learned potential PET-MAD (89 atoms): 180 s on 16 vCPUs (Intel Xeon).", "relaxations with a learned potential, and not DFT (89 atoms): 12 s on one shared H100.", "rev-vdW-DF2 relaxation of a slab, 4 runs (84 to 89 atoms): 35 to 104 s each on 16 vCPUs (AMD EPYC, Intel Xeon).", "rev-vdW-DF2 single point on a slab, with a search for lower electronic states, 3 runs (84 to 89 atoms): 18 to 240 s each on 16 vCPUs (AMD EPYC).", "r²SCAN+rVV10 single point on a slab, with a search for lower electronic states, 2 runs (84 to 89 atoms): 126 to 461 s each on 16 vCPUs (AMD EPYC, Intel Xeon).", "optB88-vdW single point on a slab, with a search for lower electronic states, 2 runs (84 to 89 atoms): 29 to 51 s each on 16 vCPUs (AMD EPYC).", "RPBE single point on a slab, with a search for lower electronic states, 2 runs (84 to 89 atoms): 28 to 139 s each on 16 vCPUs (AMD EPYC, Intel Xeon).", "rev-vdW-DF2 force constants of an adsorbate by finite differences in the DFT code (89 atoms): 738 s on 16 vCPUs (Intel Xeon)."]}